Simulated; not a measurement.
{"material": "amorphous SiO₂/largely crystalline HfO₂ with an oxide layer of 75% Sn and 25% Li", "family": "dipole layers between amorphous silica and largely crystalline hafnia", "design": {"dopant": "Sn", "codopant": "Li", "share": 25}, "added_cations_1e14_per_cm2": {"Li": 1.81, "Sn": 5.44}, "method": "Learned potentials made this structure. NEP89 quenched the two films, and PET-MAD relaxed them, and then, with every mass set to 25 u, melted the middle of the stack at 5000 K, held it at 3200 K for 4.5 ps, cooled it to 1400 K in 9 ps and then to 100 K, and relaxed it. r²SCAN at 500 eV (PAW, Γ point, dipole correction) then relaxed it for up to 12 steps, towards 0.12 eV/Å. Atoms tagged 0 stayed where the potentials put them, and those tagged 2 moved as one body. The undoped stacks' and crystalline oxides' values were calculated beforehand in the DFT code, with the same PAW files. A threshold shift is the vacuum step of a blank, which is the same stack with a layer of HfO₂, less this stack's.", "check_against_measurements": "This method missed its check: for six elements, differences between mean shifts were 0.32 V off, where 0.25 was allowed and predicting no change gives 0.44. That supports a large change's direction, and not its size. The other quantities are unchecked. No measured shift was compared for Li. No measured shift was compared for Sn.", "limits": "There is no silicon channel, gate metal or fixed charge, and the layer was put at the interface by hand. The potentials have no explicit long-range electrostatics. PET-MAD's energies favour large dipoles more than r²SCAN's do, so it probably exaggerates differences between layers. The slab's free faces can set its gap. The melt's height is fixed by an assumed volume for each oxide, which the added thickness mostly repeats.", "note": "This is one small glass. Its step scatters from glass to glass by 0.6 to 1.2 V, depending on the layer, so only the mean of many is a prediction. A state's shares are as the DFT code divides it among the atoms, and another division would give other shares.", "zero_of_the_shifts": "The blank only adds HfO₂ to HfO₂, which should shift nothing, yet its vacuum step lies 0.26 ± 0.05 V from that of the stack with no layer, for an unknown cause. So the zero of these shifts is unsure by about that much, and those from the blank were mostly more negative than the measured ones.", "threshold_shift_of_all_cells_V": {"mean": -0.307, "standard_error": 0.076, "cells": 122, "mean_from_the_stack_with_no_layer": -0.059}, "r2SCAN": {"vacuum_step_hafnia_less_silica_eV": 0.854, "slab_gap_eV": 0.713, "highest_filled_state_shares": {"O": 0.95, "Si": 0.0, "Hf": 0.05, "Sn": 0.0, "Li": 0.0}, "lowest_empty_state_shares": {"O": 0.55, "Si": 0.03, "Hf": 0.02, "Sn": 0.4, "Li": 0.0}, "threshold_shift_V": -1.909, "largest_force_left_eV_per_angstrom": 3.542, "dopants": {"Li": {"effective_coordination_number": 2.87, "oxygen_bond_angstrom": 1.981, "share_of_its_oxygens_on_Si": 0.5, "share_of_its_oxygens_on_Hf": 0.67}, "Sn": {"effective_coordination_number": 4.83, "oxygen_bond_angstrom": 2.028, "share_of_its_oxygens_on_Si": 0.3, "share_of_its_oxygens_on_Hf": 0.65}}, "Si_O_Si_bridges": 43, "oxygens_on_one_Si": 10, "O_O_bonds": 0}, "structure_from_the_learned_potentials": {"cell_angstrom": [10.5, 10.5, 29.0], "elements": "O Si O O O Si Si Si Si O O Si O O Si O O Si O O O Si O O O O O Si Si Si O O O O O Si O Si O Si O O O Si Si O O O Si Si O O Si O Si O O O O O O Si O O Si O O O O O O Si Hf O O Hf O Hf O Hf O O Hf O Hf O O O O O Hf Hf Hf O O Hf O O O Hf O Hf O Hf O O O O Hf Hf Hf Hf O Hf O O O Hf O O O O O Hf O Hf O O O O Hf O O O O Hf O O O O O Hf O O Sn O O O O O Sn Sn O O O O O Sn Li O Li Sn Sn O O", "tags": "000101101000011110101101111000110100010111000001100111101000011001010111222211211122221111112221221122221111221112222112212122111112211121222211111111111111111111111", "positions_angstrom": [[9.705, 2.914, 5.338], [5.353, 4.503, 6.749], [2.316, 9.972, 5.863], [9.519, 2.523, 15.753], [0.91, 6.389, 7.679], [9.254, 6.321, 11.915], [5.774, 8.841, 11.026], [0.956, 6.766, 6.079], [1.672, 7.112, 11.683], [6.154, 0.969, 7.944], [7.594, 1.298, 5.776], [10.492, 2.656, 8.488], [0.578, 3.699, 7.393], [7.189, 8.516, 10.259], [4.971, 2.554, 11.183], [1.56, 7.272, 10.071], [2.096, 10.131, 10.327], [9.18, 1.547, 6.115], [5.175, 9.924, 10.018], [6.654, 5.392, 6.37], [1.09, 3.642, 11.692], [2.151, 10.031, 11.968], [1.204, 1.643, 8.866], [3.396, 0.272, 12.597], [9.051, 8.227, 18.032], [5.602, 1.774, 12.445], [9.149, 4.677, 12.009], [7.882, 5.614, 7.375], [3.874, 9.891, 6.399], [2.011, 6.292, 8.864], [0.252, 6.74, 12.344], [6.482, 6.096, 10.086], [5.508, 2.968, 6.232], [2.635, 5.815, 11.968], [10.183, 0.298, 5.765], [0.75, 9.684, 6.328], [4.953, 0.424, 5.697], [7.693, 7.131, 9.662], [9.308, 1.839, 7.713], [2.417, 4.395, 11.164], [10.04, 0.093, 10.271], [3.699, 3.511, 11.532], [0.666, 5.363, 5.256], [6.073, 1.426, 6.379], [3.725, 6.947, 6.562], [9.153, 5.271, 6.53], [5.13, 4.514, 8.37], [2.235, 4.83, 9.583], [10.006, 3.446, 11.401], [10.303, 4.247, 6.072], [4.221, 5.457, 6.104], [9.88, 3.368, 9.786], [0.906, 0.09, 9.335], [8.767, 10.159, 12.729], [6.327, 4.609, 9.477], [3.804, 10.355, 7.964], [9.424, 2.053, 12.023], [2.442, 7.147, 5.626], [4.506, 8.368, 6.325], [0.769, 9.697, 7.962], [0.193, 8.203, 5.862], [8.119, 3.323, 15.911], [6.193, 9.545, 12.443], [7.91, 7.113, 8.025], [4.909, 0.551, 8.913], [2.178, 8.457, 12.367], [7.689, 4.542, 8.596], [4.468, 1.808, 9.817], [3.37, 6.848, 8.158], [4.788, 7.651, 11.435], [9.09, 6.669, 10.321], [9.851, 0.448, 11.884], [0.928, 6.615, 23.305], [0.919, 2.612, 21.737], [0.927, 5.138, 21.921], [4.426, 1.361, 23.318], [2.655, 4.021, 19.993], [0.616, 0.814, 19.593], [2.677, 5.464, 23.737], [0.909, 4.727, 19.267], [3.315, 7.109, 17.057], [9.873, 9.584, 20.142], [6.175, 4.024, 22.211], [6.178, 0.212, 23.744], [0.924, 1.357, 23.317], [7.924, 10.391, 21.923], [1.346, 9.705, 15.478], [2.69, 1.267, 19.632], [6.315, 3.885, 20.004], [3.673, 6.269, 14.68], [6.251, 1.275, 16.471], [3.321, 2.922, 18.354], [7.926, 6.613, 23.308], [4.422, 7.861, 21.73], [0.926, 10.393, 21.916], [0.706, 3.163, 16.529], [2.674, 2.654, 23.692], [7.921, 2.614, 21.732], [7.348, 10.476, 17.453], [8.069, 9.872, 19.158], [6.178, 7.904, 23.685], [7.925, 1.362, 23.316], [4.427, 10.389, 21.929], [2.676, 4.022, 22.216], [9.668, 4.169, 20.154], [8.901, 1.282, 19.4], [2.792, 9.223, 20.145], [0.687, 2.618, 18.618], [6.175, 9.276, 22.213], [9.675, 9.278, 22.202], [4.319, 0.06, 19.578], [2.927, 10.46, 16.367], [4.11, 9.228, 15.128], [4.426, 6.608, 23.312], [2.669, 7.906, 23.683], [9.668, 2.658, 23.694], [7.921, 7.864, 21.723], [3.208, 7.578, 19.003], [4.762, 6.578, 19.467], [9.677, 5.469, 23.735], [4.425, 5.137, 21.922], [7.512, 2.864, 17.419], [9.676, 7.909, 23.673], [8.094, 3.214, 19.408], [4.422, 2.61, 21.732], [2.674, 9.275, 22.208], [4.894, 1.428, 18.166], [1.449, 6.66, 19.228], [6.128, 7.516, 14.235], [3.825, 9.461, 17.933], [8.806, 6.276, 16.964], [9.677, 0.214, 23.733], [6.176, 5.462, 23.736], [0.784, 10.225, 17.951], [4.769, 4.042, 17.599], [2.041, 5.891, 15.894], [2.671, 0.212, 23.736], [6.999, 2.566, 15.027], [7.925, 5.141, 21.92], [0.928, 7.863, 21.719], [6.173, 2.655, 23.686], [9.674, 4.026, 22.216], [7.892, 5.328, 18.522], [6.72, 10.441, 14.778], [5.158, 6.137, 12.846], [2.157, 4.532, 17.473], [0.396, 6.999, 16.337], [1.25, 4.334, 15.035], [6.329, 6.754, 16.996], [8.819, 8.311, 15.395], [4.992, 0.162, 13.713], [10.355, 8.965, 16.544], [6.186, 3.539, 10.652], [6.205, 9.729, 20.008], [2.353, 1.918, 16.755], [0.818, 0.255, 12.528], [10.154, 4.789, 17.528], [4.891, 7.488, 15.791], [7.435, 1.822, 13.283], [4.449, 1.148, 15.434], [0.27, 7.948, 19.878], [5.896, 5.353, 18.487], [7.694, 8.807, 13.806], [8.206, 4.908, 15.655], [8.157, 7.116, 12.738]]}, "structure_after_r2SCAN": {"cell_angstrom": [10.5, 10.5, 29.0], "elements": "O Si O O O Si Si Si Si O O Si O O Si O O Si O O O Si O O O O O Si Si Si O O O O O Si O Si O Si O O O Si Si O O O Si Si O O Si O Si O O O O O O Si O O Si O O O O O O Si Hf O O Hf O Hf O Hf O O Hf O Hf O O O O O Hf Hf Hf O O Hf O O O Hf O Hf O Hf O O O O Hf Hf Hf Hf O Hf O O O Hf O O O O O Hf O Hf O O O O Hf O O O O Hf O O O O O Hf O O Sn O O O O O Sn Sn O O O O O Sn Li O Li Sn Sn O O", "tags": "000101101000011110101101111000110100010111000001100111101000011001010111222211211122221111112221221122221111221112222112212122111112211121222211111111111111111111111", "positions_angstrom": [[9.705, 2.914, 5.338], [5.353, 4.503, 6.749], [2.316, 9.972, 5.863], [9.743, 2.824, 15.551], [0.91, 6.389, 7.679], [9.257, 6.342, 11.946], [5.899, 8.893, 10.946], [0.956, 6.766, 6.079], [1.635, 7.16, 11.646], [6.154, 0.969, 7.944], [7.594, 1.298, 5.776], [10.492, 2.656, 8.488], [0.578, 3.699, 7.393], [7.299, 8.539, 10.228], [5.022, 2.584, 11.155], [1.53, 7.291, 10.053], [2.115, 10.088, 10.288], [9.18, 1.547, 6.115], [5.237, 9.931, 9.972], [6.654, 5.392, 6.37], [1.165, 3.696, 11.722], [2.22, 10.045, 11.916], [1.204, 1.643, 8.866], [3.492, 0.292, 12.463], [9.273, 8.588, 17.93], [5.685, 1.816, 12.4], [9.233, 4.701, 12.054], [7.882, 5.614, 7.375], [3.874, 9.891, 6.399], [2.011, 6.292, 8.864], [0.257, 6.837, 12.36], [6.499, 6.114, 10.084], [5.508, 2.968, 6.232], [2.698, 5.907, 11.965], [10.183, 0.298, 5.765], [0.75, 9.684, 6.328], [4.953, 0.424, 5.697], [7.734, 7.111, 9.659], [9.308, 1.839, 7.713], [2.486, 4.424, 11.18], [10.067, 0.108, 10.259], [3.796, 3.598, 11.544], [0.666, 5.363, 5.256], [6.073, 1.426, 6.379], [3.725, 6.947, 6.562], [9.153, 5.271, 6.53], [5.13, 4.514, 8.37], [2.271, 4.861, 9.617], [10.079, 3.48, 11.416], [10.303, 4.247, 6.072], [4.221, 5.457, 6.104], [9.935, 3.395, 9.803], [0.916, 0.09, 9.315], [8.756, 10.207, 12.659], [6.331, 4.634, 9.465], [3.804, 10.355, 7.964], [9.542, 2.073, 12.038], [2.442, 7.147, 5.626], [4.506, 8.368, 6.325], [0.769, 9.697, 7.962], [0.193, 8.203, 5.862], [8.311, 3.561, 15.742], [6.168, 9.515, 12.411], [7.91, 7.113, 8.025], [4.909, 0.551, 8.913], [2.372, 8.426, 12.341], [7.689, 4.542, 8.596], [4.464, 1.806, 9.832], [3.37, 6.848, 8.158], [4.83, 7.666, 11.157], [9.115, 6.633, 10.338], [9.898, 0.453, 11.864], [1.183, 6.982, 23.096], [1.174, 2.98, 21.528], [1.183, 5.506, 21.712], [4.681, 1.728, 23.108], [2.934, 4.341, 19.816], [0.896, 1.138, 19.455], [2.932, 5.832, 23.528], [1.155, 4.997, 19.128], [3.447, 7.312, 17.006], [10.169, 9.942, 19.93], [6.43, 4.392, 22.002], [6.433, 0.58, 23.535], [1.179, 1.725, 23.108], [8.179, 10.759, 21.714], [1.349, 10.12, 15.283], [2.947, 1.583, 19.4], [6.563, 4.211, 19.803], [3.511, 6.659, 14.631], [6.465, 1.508, 16.376], [3.631, 3.248, 18.202], [8.181, 6.981, 23.099], [4.677, 8.229, 21.521], [1.181, 10.76, 21.707], [0.939, 3.402, 16.355], [2.93, 3.022, 23.482], [8.176, 2.982, 21.522], [7.66, 10.781, 17.288], [8.316, 10.206, 19.047], [6.433, 8.272, 23.476], [8.18, 1.73, 23.106], [4.682, 10.757, 21.719], [2.931, 4.39, 22.006], [9.893, 4.518, 19.939], [9.133, 1.594, 19.231], [3.026, 9.585, 19.93], [0.843, 2.919, 18.433], [6.43, 9.643, 22.004], [9.93, 9.646, 21.992], [4.582, 0.352, 19.4], [2.941, 10.735, 16.305], [4.061, 9.362, 14.897], [4.681, 6.976, 23.103], [2.924, 8.274, 23.473], [9.923, 3.026, 23.484], [8.177, 8.231, 21.514], [3.428, 7.86, 18.962], [5.022, 6.886, 19.273], [9.932, 5.837, 23.526], [4.68, 5.505, 21.713], [7.734, 3.124, 17.251], [9.931, 8.277, 23.463], [8.351, 3.5, 19.254], [4.677, 2.978, 21.523], [2.929, 9.643, 21.998], [5.183, 1.73, 18.032], [1.661, 6.943, 19.008], [6.017, 7.578, 14.165], [4.125, 9.675, 17.707], [8.985, 6.612, 16.72], [9.932, 0.582, 23.524], [6.431, 5.83, 23.527], [1.166, 10.516, 17.761], [5.048, 4.374, 17.416], [1.941, 6.195, 16.026], [2.926, 0.58, 23.527], [7.223, 2.724, 14.868], [8.18, 5.509, 21.711], [1.183, 8.231, 21.51], [6.428, 3.023, 23.477], [9.929, 4.394, 22.007], [8.17, 5.638, 18.285], [6.756, 10.448, 14.724], [4.344, 7.092, 13.05], [2.398, 4.718, 17.378], [0.478, 7.449, 16.158], [1.515, 4.64, 14.916], [6.551, 7.131, 16.876], [8.842, 8.446, 15.327], [5.058, 0.311, 13.681], [10.411, 9.373, 16.404], [6.233, 3.547, 10.623], [6.433, 10.048, 19.817], [2.589, 2.202, 16.599], [0.857, 0.166, 12.505], [10.555, 5.22, 17.231], [5.019, 7.894, 15.932], [7.592, 1.982, 13.16], [4.61, 1.302, 15.372], [0.386, 8.226, 19.612], [6.182, 5.654, 18.35], [7.719, 8.865, 13.754], [8.385, 5.154, 15.498], [8.179, 7.173, 12.74]]}, "run_times": ["melt and quench of 2 cells with the learned potential PET-MAD, 64 runs (165 atoms): 2,043 to 7,352 s each on 4 vCPUs (AMD EPYC, Intel Xeon).", "r²SCAN relaxation, 126 runs (165 atoms): 115 to 735 s each on 16 vCPUs (AMD EPYC, Intel Xeon).", "HSE06 single point, 3 runs (165 atoms): 440 to 572 s each on 16 vCPUs (AMD EPYC)."]}